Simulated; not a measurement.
{"formula": "FrRb4F5", "space_group": "C2/m", "property": "electric field gradients and quadrupole couplings", "method": {"name": "r²SCAN", "program": "dft", "known_error": "In our tests on 74 crystals, 83 quadrupole couplings of various elements lay typically 10% from the measured ones, and within 25% four times in five, though small ones can be far off."}, "notes": ["The gradients are for atoms at rest. Vzz is the tensor's principal value of largest size. A coupling is the size of eQVzz/h, for the isotope's tabulated quadrupole moment Q (Stone, IAEA, INDC(NDS)-0833, 2021). A site's number counts its element's sites in the structure's order.", "We haven't compared a gradient at Fr with measurement, so the known error doesn't cover it.", "The values leave out spin–orbit coupling.", "The remaining notes are on the crystal's structure and ground state.", "Nearly all the compounds of Fr from which the hull is built are copies of like elements' compounds, so a missing competing phase is likelier than usual.", "The gap of a halide in r²SCAN is typically 25 to 35% too narrow, by our tests.", "With spin–orbit coupling a gap in r²SCAN is usually too narrow, so it needn't be nearer the real one than the gap without."], "caution": "Some of these results are doubtful; see the notes after them.", "values": {"sites": {"Fr": {"Vzz_1e21_V_per_m2": 9.96, "asymmetry": 0.6}, "Rb1": {"Vzz_1e21_V_per_m2": 2.12, "asymmetry": 0.4, "Vzz_axis": "at 69° to its shortest bond (to F)", "isotope": "87Rb", "quadrupole_coupling_size_MHz": 6.85, "highest_NQR_line_MHz": 3.51}, "Rb2": {"Vzz_1e21_V_per_m2": 1.65, "asymmetry": 0.96, "Vzz_axis": "along c", "isotope": "87Rb", "quadrupole_coupling_size_MHz": 5.32, "highest_NQR_line_MHz": 3.04}, "F1": {"Vzz_1e21_V_per_m2": -0.042, "asymmetry": 0.86}, "F2": {"Vzz_1e21_V_per_m2": -0.6, "asymmetry": 0.33}, "F3": {"Vzz_1e21_V_per_m2": 0.61, "asymmetry": 0.27}}}, "structure": {"cell": {"a": 13.472, "b": 4.064, "c": 9.953, "beta": 119.44}, "sites": [["Fr", "2a", 0, 0, 0], ["Rb", "4i", 0.2006, 0, 0.7938], ["Rb", "4i", 0.4014, 0, 0.5969], ["F", "2c", 0, 0, 0.5], ["F", "4i", 0.2048, 0, 0.3133], ["F", "4i", 0.3904, 0, 0.1096]], "relaxed_in": "r²SCAN", "starting_structure": "a guess, made by putting other elements into another crystal's structure, with its cell estimated from like compounds, by learned potentials and a fit to DFT's volumes"}, "ground_state": {"method": "r²SCAN", "program": "dft", "energy_above_hull_meV_per_atom": 10, "magnetic_order": "none"}, "notes_on_the_results": {"notes": ["Where the asymmetry is near 1, Vzz's sign and axis say little."]}, "run_times": {"this_property": ["r²SCAN single point with electric field gradients (10 atoms, 180 k-points): 11 s on 4 vCPUs (AMD EPYC)."]}}